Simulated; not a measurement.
{"formula": "ZrCu5", "space_group": "P6/mmm", "property": "orbital make-up of the electronic states", "method": {"name": "r²SCAN, with Löwdin's projections of the states", "program": "our DFT code", "known_error": "In our tests on 61 crystals, our DFT code and VASP agreed within 0.05 eV on a centre and 1 point on a share nine times in ten, but another choice of orbitals often changes a share by 10 to 60% of itself, and typically moves a centre by 0.1 eV, or by 0.3 for an early metal's d and 0.7 for a metal's p."}, "notes": ["Our DFT code projects the states on free atoms' orbitals, made orthogonal by Löwdin's method, and our own script averages over energy, so counts and shares are approximate.", "A shell's centre is the mean energy of the middle 80% of its filled states, over all its element's atoms, and its marks are the means around their 10% and 90% points. Its count includes its share of the bonds, so a formally empty shell has one too.", "Energies are from the Fermi level, and states are counted down to −12 eV, or −17 for Zr 4d. A shell may have gaps between its marks, so its centre is a mean and needn't be a level. Weight in a distant band can pull a mark far out, and the centre too.", "Densities of states are of both spins, and are converged to about 5%, except beside narrow peaks and in dips. Those at the Fermi level are averaged over about 0.1 eV, so beside a steep edge they take in its tail.", "The rest of the states lies in shells that aren't named, such as most elements' outer s, or in no orbital, as between the atoms. Most metals' empty p shells aren't projected on, so their neighbours' counts and shares take in part of that weight."], "caution": "The crystal's structure or ground state is in some doubt; see the notes after the results.", "values": {"filled_shells": {"Zr 4d": {"electrons_per_atom": 3.2, "centre_eV": -2.37, "lower_mark_eV": -5.4, "upper_mark_eV": -0.1}, "Cu 3d": {"electrons_per_atom": 9.7, "centre_eV": -3.29, "lower_mark_eV": -4.7, "upper_mark_eV": -2.0}}, "states_at_the_fermi_level_per_eV_per_atom": 0.93, "mean_states_per_eV_per_atom_in_ranges_from_the_fermi_level": {"−1.5 to 0 eV": 0.49, "−0.3 to 0 eV": 0.67, "0 to 0.3 eV": 0.82, "0 to 1.5 eV": 0.53}, "shares_at_the_fermi_level_percent": {"Zr 4d": 47, "Cu 3d": 23, "the rest": 30}, "states_at_the_fermi_level_per_eV_per_atom_of_its_element": {"Zr 4d": 2.6, "Cu 3d": 0.25}}, "structure": {"cell": {"a": 4.818, "c": 4.063}, "sites": [["Zr", "1a", 0, 0, 0], ["Cu", "2c", "1/3", "2/3", 0], ["Cu", "3g", 0.5, 0, 0.5]], "relaxed_in": "r²SCAN", "starting_structure": "a calculated one from the Alexandria database"}, "ground_state": {"method": "r²SCAN", "program": "our DFT code", "energy_above_hull_meV_per_atom": 77, "magnetic_order": "none"}, "notes_on_the_results": {"notes": ["Within 1.5 eV of the Fermi level the density of states, per eV and atom and averaged over about 0.1 eV, is highest (0.97) at +0.05 eV. It stays above half of that from −0.72 to +0.33 eV. Within 1.5 eV of the Fermi level it is lowest (0.32) at +0.55 eV.", "The remaining notes are on the crystal's structure and ground state.", "Another structure of this formula, a measured one (COD 1524372) in space group F-43m, lies 76 meV per atom below the crystal."]}, "run_times": {"this_property": ["Our DFT code, r²SCAN single point with density of states (6 atoms, 9×9×9 k-mesh, 16×16×16 k-mesh for the density of states): 31 s on 4 vCPUs (Intel Xeon)."]}}